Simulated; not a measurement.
{"formula": "ScMg4Zn7", "space_group": "P3m1", "property": "orbital make-up of the electronic states", "method": {"name": "r²SCAN, with Löwdin's projections of the states", "program": "our DFT code", "known_error": "In our tests on 61 crystals, our DFT code and VASP agreed within 0.05 eV on a centre and 1 point on a share nine times in ten, but another choice of orbitals often changes a share by 10 to 60% of itself, and typically moves a centre by 0.1 eV, or by 0.3 for an early metal's d and 0.7 for a metal's p."}, "notes": ["Our DFT code projects the states on free atoms' orbitals, made orthogonal by Löwdin's method, and our own script averages over energy, so counts and shares are approximate.", "A shell's centre is the mean energy of the middle 80% of its filled states, over all its element's atoms, and its marks are the means around their 10% and 90% points. Its count includes its share of the bonds, so a formally empty shell has one too.", "In our tests against measurement (in arXiv:1505.05245 and arXiv:2007.11150), r²SCAN put the d states of Zn and Cd 1.6 to 3.2 eV too high.", "Energies are from the Fermi level, and states are counted down to −17 eV. A shell may have gaps between its marks, so its centre is a mean and needn't be a level. Weight in a distant band can pull a mark far out, and the centre too.", "Densities of states are of both spins, and are converged to about 5%, except beside narrow peaks and in dips. Those at the Fermi level are averaged over about 0.1 eV, so beside a steep edge they take in its tail.", "The d shell of Sc is wide enough to take in part of the neighbours' states, so its weight in the filled states and at the Fermi level can be too high."], "caution": "Some of these results are doubtful; see the notes after them.", "structure": {"cell": {"a": 5.2, "c": 8.656}, "sites": [["Sc", "1a", 0, 0, 0], ["Mg", "1a", 0, 0, 0.3663], ["Mg", "1b", "1/3", "2/3", 0.5075], ["Mg", "1b", "1/3", "2/3", 0.8758], ["Mg", "1c", "2/3", "1/3", 0.4409], ["Zn", "1c", "2/3", "1/3", 0.9389], ["Zn", "3d", 0.4964, 0.5036, 0.1802], ["Zn", "3d", 0.8379, 0.1621, 0.6965]], "relaxed_in": "r²SCAN", "starting_structure": "a calculated one, made by putting other elements into a structure from the Materials Project or the Crystallography Open Database and relaxing it with the learned potential PET-OMat"}, "values": {"filled_shells": {"Sc 3d": {"electrons_per_atom": 2.3, "centre_eV": -1.69, "lower_mark_eV": -5.5, "upper_mark_eV": -0.2}, "Zn 3d": {"electrons_per_atom": 10.0, "centre_eV": -7.76, "lower_mark_eV": -8.3, "upper_mark_eV": -7.3}}, "states_at_the_fermi_level_per_eV_per_atom": 0.36, "mean_states_per_eV_per_atom_in_ranges_from_the_fermi_level": {"−1.5 to 0 eV": 0.34, "−0.3 to 0 eV": 0.35, "0 to 0.3 eV": 0.36, "0 to 1.5 eV": 0.39}, "shares_at_the_fermi_level_percent": {"Sc 3d": 30, "Zn 3d": 1, "the rest": 69}, "states_at_the_fermi_level_per_eV_per_atom_of_its_element": {"Sc 3d": 1.3, "Zn 3d": 0.009}}, "ground_state": {"method": "r²SCAN", "program": "our DFT code", "energy_above_hull_meV_per_atom": 23, "magnetic_order": "none"}, "notes_on_the_results": {"notes": ["Within 1.5 eV of the Fermi level the density of states, per eV and atom and averaged over about 0.1 eV, is highest (0.59) at +0.90 eV. It stays above half of that from −0.28 to +1.13 eV. Within 1.5 eV of the Fermi level it is lowest (0.24) at +1.25 eV.", "The rest of the states lies in shells that aren't named, such as most elements' outer s, or in no orbital, as between the atoms. At the Fermi level it is so large that the named shells are a poor description. Most metals' empty p shells aren't projected on, so their neighbours' counts and shares take in part of that weight."]}, "run_times": {"this_property": ["Our DFT code, r²SCAN single point with density of states (12 atoms, 256 k-points, 1,800-point k-mesh for the density of states): 28 s on 16 vCPUs (AMD EPYC)."]}}